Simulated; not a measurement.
{"reaction": "[Co(H₂O)₆]²⁺ + C₅H₁₀NO₂S⁻ ⇌ [Co(C₅H₁₀NO₂S)(H₂O)₃]⁺ + 3 H₂O", "what": "Binding of C₅H₁₀NO₂S⁻, to give Co(II) with 1 × L-methioninate, at a net charge of +1", "ligand": {"name": "L-methioninate", "as_a_neutral_molecule": "C₅H₁₁NO₂S", "SMILES_without_its_movable_protons,_and_with_its_donors_numbered": "[NH2:1][C@@H](CC[S:4]C)C([O-:2])=[O:3]"}, "about": "An equilibrium in water at 25 °C and infinite dilution, of the sort that decides what wet etches, cleans and polishes dissolve and keep in solution. A complex here has one central atom, and is given in its lowest form found, with whatever number of bound waters that has. Ions and ligands are crossed to fill series, so many of these species would really precipitate, polymerise or react further, or form too slowly to be seen, and none of that is considered.", "series": ["Binding of C₅H₁₀NO₂S⁻, to give M(II) with 1 × L-methioninate, at a net charge of +1", "Binding of L, with a charge of −1, to give Co(II) with 1 × L, at a net charge of +1", "Binding of C₅H₁₀NO₂S⁻, to give Co(II) with n × L-methioninate, at a net charge of +2 − n"], "method": {"solvent": "There are two models of the water, both inside a continuum. The fuller one gives each solute 12 explicit outer waters, beyond any that are bound to its centre. The other has no outer waters. The continuum has no hydrogen bonds, and hydrates small or highly charged ions too weakly, so without outer waters a reaction that neutralises charge is often too favourable by many powers of ten.", "structures": "The learned potential OrbMol-v2, with a cheap continuum and corrections from DFT, searched the number of bound waters, the donors, the protons' places, the shape and the conformation. The lowest forms were then relaxed in B3LYP-D4 by PySCF, in C-PCM water with SMD's radii, with def2-SVP on H to F, def2-TZVP on heavier atoms (less the main groups' f functions), and diffuse functions on N, chalcogens and halogens. They were ranked by their free energy in ωB97M-V, the main method, less 8 kJ/mol for each bound water, which is our estimate of its gain from outer waters. The lowest was given outer waters, as were any close second and any likely form with one or two more bound waters, which may last only among outer ones. The lowest of those was then taken, by that method and the potential's vibrations, or by DFT's own where those were in doubt. It's used in every method. The model with no outer waters uses the form from which that cluster was begun, which needn't be its own lowest. Except under its clusters, a species is described below as it is with no outer waters.", "outer_waters": "The learned potential searched about 250 arrangements of the outer waters on that form, and B3LYP-D4 relaxed the whole of the likeliest cluster in which the solute keeps its protons and ligands. Its vibrations are from one-sided differences of DFT's forces, less the potential's estimate of their anharmonic error. A solute X has the chemical potential of X(H₂O)₁₂, less that of (H₂O)₁₂ at a twelfth of the liquid's concentration. One minimum so stands for the liquid's many arrangements. Bound waters may come off as it relaxes, which leaves more than 12 outer ones, and those further ones are subtracted at water's own chemical potential. The solute's conformation isn't searched again among the waters, so it may keep an inner hydrogen bond that they would really open. A free ligand, or an ion with only water's ligands, usually has the mean of two or three independent searches. Any CCSD(T) value with outer waters is ωB97M-V's, plus what CCSD(T) changes in the reaction without them, in which each proton is for this counted as H₃O⁺ less H₂O. There is none if a species has another form among the waters.", "free_energies": "All methods share the terms for nuclear motion: a rigid rotor with B3LYP-D4's unscaled harmonic vibrations, from differences of its forces, with Grimme's free-rotor entropy for modes under about 100 cm⁻¹. Small imaginary wavenumbers, which waters' nearly free turns often give, count as real. The terms include the spin's multiplicity and the symmetry number, which for a complex and its clusters is that of its donors on the nearest ideal polyhedron, halved if it's chiral and its ligand isn't. A linear complex has the whole molecule's, if that is larger. Other forms, conformers and orbital degeneracy aren't counted. Solutes are at 1 mol/L, and water is the pure liquid.", "energies": "Final energies are single points by PySCF, in the def2-TZVPD basis with density fitting, in SMD's continuum of water at 25 °C, with SMD18's radii for Br and I and at least 2 Å for each metal. Elements past Kr have def2's scalar-relativistic core potentials, and there is no other relativity, no spin–orbit coupling and no counterpoise correction. The second continuum is C-PCM, with 1.2 times the van der Waals radii (1.32 Å for H, and at least 2.4 Å for metals) and no surface tensions. The values in a vacuum are on the same structures. There most ions with two or more negative charges don't bind their last electrons, which only the basis holds in. Open shells are unrestricted. Several fillings of the centre's open shell were tried where its levels lie close.", "water": "With outer waters, a water molecule's chemical potential is the step from (H₂O)₁₂ to (H₂O)₁₃, by the means of about 16 searches of each. Without them, it's that of one molecule in the continuum, at 55.34 mol/L.", "properties": "Charges, spins and Wiberg's bond orders are of ωB97M-V's orbitals in SMD, in intrinsic atomic orbitals that are built on the free atoms' Hartree–Fock orbitals. The frontier levels are that calculation's too, where the lowest empty one is often a diffuse state, and the dipole is about the centre of mass.", "tests": "Of 464 species that were searched again with twice the starts, 13 came out over 14 kJ/mol lower with outer waters, which is 2.5 powers of ten in a constant, and 13 as much higher. The largest fall was 25 kJ/mol. Of 925 searches of outer waters on ions that had several, 1 ended over 25 kJ/mol above their middle one, or the lower of two. Such a stray is left out, but wouldn't be noticed in a complex with a ligand, which nearly always has only one. In 189 reactions with no outer waters, ωB97M-V/def2-QZVPPD was 2.9 kJ/mol from the main method on average (4.2% of their free energies' mean size). In 189 reactions with no outer waters, ωB97M-V by Psi4 was 0.9 kJ/mol from the main method on average (1.3% of their free energies' mean size).", "runs": "The runs below include those on rival forms, whose warnings needn't apply to the forms that are used."}, "results": [{"model": "with 12 outer waters", "equation": "[Co(H₂O)₆]²⁺ + C₅H₁₀NO₂S⁻ ⇌ [Co(C₅H₁₀NO₂S)(H₂O)₃]⁺ + 3 H₂O", "known_error": "Against 553 binding constants that were measured, or follow from measured constants, ωB97M-V's values with 12 outer waters were 2.5 powers of ten off on average (50% of their mean size), with a mean error of +1.8. The other methods' average misses were: PBE0-D3(BJ) 3.3, r²SCAN-D4 2.9, CCSD(T) 2.5 (on 131). Between like-charged cases that differ only in the ion or the ligand, the 2741 changes were off by 67% of their measured mean size, and 92% of the 1754 of a power of ten or more had the right sign. Within one oxidation state, the 2708 changes were off by 67% of their measured mean size, and 92% of the 1736 of a power of ten or more had the right sign. The check of ωB97M-V, whose marks were 2 powers of ten, 50% and 85%, was missed. For the 172 with a ligand that we class, like this one, as binding by two donors, the mean error was +2.3, with a standard deviation of 1.8. For the 137 with this case's charges, the mean error was +1.3, with a standard deviation of 2.0. For the 52 with this ion, the mean error was +2.8, with a standard deviation of 2.4. For the 4 with this ligand, the mean error was +4.0.", "scatter": "Independent searches of one solute's outer waters scatter by about 6 kJ/mol, which here is a standard deviation of about 1.3 in the value.", "log₁₀ K of binding": {"ωB97M-V": 9.6, "PBE0-D3(BJ)": 12.2, "r²SCAN-D4": 10.7}, "agreement": "The 3 methods agree in sign, and span 2.6, or 27% of ωB97M-V's value. They share the structures and the model of the water, whose errors aren't in that spread."}, {"model": "with no outer waters", "equation": "[Co(H₂O)₆]²⁺ + C₅H₁₀NO₂S⁻ ⇌ [Co(C₅H₁₀NO₂S)(H₂O)₃]⁺ + 3 H₂O", "known_error": "Against 553 binding constants that were measured, or follow from measured constants, ωB97M-V's values with no outer waters were 9.3 powers of ten off on average (185% of their mean size), with a mean error of +9.3. The other methods' average misses were: PBE0-D3(BJ) 10.0, r²SCAN-D4 10.1, LC-ωPBE-D3(BJ) 10.4, CCSD(T) 9.1 (on 188). Between like-charged cases that differ only in the ion or the ligand, the 2741 changes were off by 121% of their measured mean size, and 93% of the 1754 of a power of ten or more had the right sign. Within one oxidation state, the 2708 changes were off by 120% of their measured mean size, and 93% of the 1736 of a power of ten or more had the right sign. The check of ωB97M-V, whose marks were 2 powers of ten, 50% and 85%, was missed. For the 172 with a ligand that we class, like this one, as binding by two donors, the mean error was +9.8, with a standard deviation of 4.6. For the 137 with this case's charges, the mean error was +7.7, with a standard deviation of 4.2. For the 52 with this ion, the mean error was +7.8, with a standard deviation of 5.1. For the 4 with this ligand, the mean error was +11.3.", "log₁₀ K of binding": {"ωB97M-V": 15.8, "PBE0-D3(BJ)": 17.8, "r²SCAN-D4": 17.1, "LC-ωPBE-D3(BJ)": 19.6}, "agreement": "The 4 methods agree in sign, and span 3.8, or 24% of ωB97M-V's value. They share the structures and the model of the water, whose errors aren't in that spread.", "in_another_continuum": {"ωB97M-V in C-PCM": 19.4}}], "free_energy's_parts_kJ_per_mol": {"ωB97M-V energy in a vacuum": -802.7, "ωB97M-V SMD solvation": 740.6, "B3LYP-D4 nuclear motion, with spin and symmetry": -28.2, "total with no outer waters": -90.3, "ωB97M-V change to the model with outer waters": 35.7, "total with 12 outer waters": -54.7}, "species": [{"species": "[Co(H₂O)₆]²⁺", "spin": "quartet", "spins_tried": ["quartet"], "ωB97M-V_⟨S²⟩": 3.754, "coordination_number": 6, "shape": "octahedral", "bonds_to_the_centre": [{"donor": "H₂O", "B3LYP-D4_lengths_Å": [2.112, 2.113, 2.113, 2.126, 2.126, 2.126], "ωB97M-V_bond_orders": [0.16, 0.16, 0.16, 0.16, 0.16, 0.16]}], "ωB97M-V_charges_e": {"Co": 1.44, "H₂O, on average": 0.09}, "ωB97M-V_spin_on_the_centre": 2.8, "most_positive_proton": {"on": "O", "ωB97M-V_charge_e": 0.436, "B3LYP-D4_bond_length_Å": 0.971}, "ωB97M-V_levels_eV": {"highest filled": -10.672, "lowest empty": 0.311}, "ωB97M-V_dipole_D": 8.37, "ωB97M-V_SMD_solvation_energy_kJ_per_mol": -928.8, "B3LYP-D4_zero_point_energy_kJ_per_mol": 384.8, "B3LYP-D4_symmetric_stretch_of_the_bonds_to_the_centre_cm⁻¹": 346, "symmetry_number": 24, "searched": {"relaxations by the learned potential": 396, "constitutions ranked by DFT": 13, "forms that DFT began to relax": 12}, "other_forms": [{"form": "[Co(H₂O)₅]²⁺", "spin": "quartet", "shape": "trigonal bipyramidal", "donors": {"H₂O": 5}, "free_energy_above_it_with_no_outer_waters_kJ_per_mol": {"ωB97M-V": 27.5, "PBE0-D3(BJ)": 23.6, "r²SCAN-D4": 29.8, "LC-ωPBE-D3(BJ)": 21.7}}], "its_clusters_with_outer_waters": [{"hydrogen_bonds_given_to_the_outer_waters": 12, "hydrogen_bonds_taken_from_them": 6, "ωB97M-V_charge_on_them_e": 0.52, "B3LYP-D4_bonds_to_the_centre_Å": {"H₂O": [2.138, 2.142, 2.143, 2.153, 2.156, 2.156]}, "ωB97M-V_chemical_potential_less_that_with_no_outer_waters_kJ_per_mol": -12.3}, {"hydrogen_bonds_given_to_the_outer_waters": 12, "hydrogen_bonds_taken_from_them": 3, "ωB97M-V_charge_on_them_e": 0.63, "B3LYP-D4_bonds_to_the_centre_Å": {"H₂O": [2.072, 2.134, 2.137, 2.148, 2.15, 2.172]}, "ωB97M-V_chemical_potential_less_that_with_no_outer_waters_kJ_per_mol": -23.4}, {"hydrogen_bonds_given_to_the_outer_waters": 12, "hydrogen_bonds_taken_from_them": 4, "ωB97M-V_charge_on_them_e": 0.59, "B3LYP-D4_bonds_to_the_centre_Å": {"H₂O": [2.073, 2.13, 2.151, 2.156, 2.162, 2.167]}, "ωB97M-V_chemical_potential_less_that_with_no_outer_waters_kJ_per_mol": -14.9}]}, {"species": "C₅H₁₀NO₂S⁻", "spin": "singlet", "most_positive_proton": {"on": "N", "ωB97M-V_charge_e": 0.291, "B3LYP-D4_bond_length_Å": 1.022}, "ωB97M-V_most_negative_donor's_charge_e": -0.79, "ωB97M-V_levels_eV": {"highest filled": -8.409, "lowest empty": 1.007}, "ωB97M-V_dipole_D": 12.91, "ωB97M-V_SMD_solvation_energy_kJ_per_mol": -296.2, "B3LYP-D4_zero_point_energy_kJ_per_mol": 399.1, "symmetry_number": 1, "searched": {"relaxations by the learned potential": 220, "constitutions ranked by DFT": 1, "forms that DFT began to relax": 5}, "its_clusters_with_outer_waters": [{"hydrogen_bonds_given_to_the_outer_waters": 0, "hydrogen_bonds_taken_from_them": 6, "ωB97M-V_charge_on_them_e": -0.46, "ωB97M-V_chemical_potential_less_that_with_no_outer_waters_kJ_per_mol": -16.5}, {"hydrogen_bonds_given_to_the_outer_waters": 0, "hydrogen_bonds_taken_from_them": 7, "ωB97M-V_charge_on_them_e": -0.49, "ωB97M-V_chemical_potential_less_that_with_no_outer_waters_kJ_per_mol": -12.9}, {"hydrogen_bonds_given_to_the_outer_waters": 0, "hydrogen_bonds_taken_from_them": 7, "ωB97M-V_charge_on_them_e": -0.49, "ωB97M-V_chemical_potential_less_that_with_no_outer_waters_kJ_per_mol": -20.0}]}, {"species": "[Co(C₅H₁₀NO₂S)(H₂O)₃]⁺", "spin": "quartet", "spins_tried": ["quartet"], "ωB97M-V_⟨S²⟩": 3.756, "coordination_number": 6, "shape": "octahedral", "opposite_each_other": ["H₂O and amine N of C₅H₁₀NO₂S", "H₂O and carboxyl O of C₅H₁₀NO₂S", "H₂O and thioether S of C₅H₁₀NO₂S"], "bonds_to_the_centre": [{"donor": "carboxyl O of C₅H₁₀NO₂S", "B3LYP-D4_lengths_Å": [2.078], "ωB97M-V_bond_orders": [0.19]}, {"donor": "amine N of C₅H₁₀NO₂S", "B3LYP-D4_lengths_Å": [2.12], "ωB97M-V_bond_orders": [0.22]}, {"donor": "thioether S of C₅H₁₀NO₂S", "B3LYP-D4_lengths_Å": [2.529], "ωB97M-V_bond_orders": [0.22]}, {"donor": "H₂O", "B3LYP-D4_lengths_Å": [2.129, 2.137, 2.177], "ωB97M-V_bond_orders": [0.15, 0.15, 0.13]}], "ωB97M-V_charges_e": {"Co": 1.35, "C₅H₁₀NO₂S": -0.61, "H₂O, on average": 0.09}, "ωB97M-V_spin_on_the_centre": 2.76, "most_positive_proton": {"on": "O", "ωB97M-V_charge_e": 0.435, "B3LYP-D4_bond_length_Å": 0.971}, "ωB97M-V_levels_eV": {"highest filled": -8.866, "lowest empty": 0.519}, "ωB97M-V_dipole_D": 19.12, "ωB97M-V_SMD_solvation_energy_kJ_per_mol": -392.0, "B3LYP-D4_zero_point_energy_kJ_per_mol": 603.7, "symmetry_number": 1, "searched": {"relaxations by the learned potential": 264, "constitutions ranked by DFT": 32, "forms that DFT began to relax": 9}, "other_forms": [{"form": "[Co(C₅H₁₀NO₂S)(H₂O)₂]⁺", "spin": "quartet", "shape": "square pyramidal", "donors": {"amine N of C₅H₁₀NO₂S": 1, "thioether S of C₅H₁₀NO₂S": 1, "carboxyl O of C₅H₁₀NO₂S": 1, "H₂O": 2}, "free_energy_above_it_with_no_outer_waters_kJ_per_mol": {"ωB97M-V": 19.4, "PBE0-D3(BJ)": 13.4, "r²SCAN-D4": 16.4, "LC-ωPBE-D3(BJ)": 12.1}}], "B3LYP-D4_harmonic_wavenumbers_cm⁻¹": "29 65 77 88 110 114 122 127 139 144 152 161 170 181 194 215 225 250 266 272 303 320 336 346 368 373 392 433 480 521 545 552 567 627 633 709 720 783 846 870 906 955 982 1022 1029 1071 1116 1167 1194 1254 1305 1339 1346 1356 1371 1414 1420 1425 1430 1440 1578 1583 1585 1615 1629 3049 3055 3064 3081 3104 3122 3154 3169 3480 3549 3749 3754 3755 3826 3831 3833", "B3LYP-D4_atoms_Å": "Co 0.000 0.000 0.000; N -0.665 -1.374 -1.470; C -1.391 -0.602 -2.501; C -2.872 -0.409 -2.121; C -3.195 0.643 -1.060; S -2.419 0.455 0.581; C -3.132 -1.105 1.164; C -0.705 0.764 -2.689; O -0.042 1.210 -1.688; O -0.860 1.374 -3.762; H -1.236 -2.157 -1.146; H 0.173 -1.792 -1.883; H -1.363 -1.130 -3.466; H -3.281 -1.389 -1.828; H -3.415 -0.111 -3.032; H -2.887 1.648 -1.386; H -4.282 0.679 -0.892; H -4.226 -1.012 1.200; H -2.747 -1.268 2.180; H -2.842 -1.947 0.522; O 0.287 -1.402 1.577; O 0.610 1.625 1.247; O 2.102 -0.346 -0.446; H -0.444 -1.921 1.948; H 0.820 -1.113 2.335; H 1.546 1.868 1.167; H 0.443 1.547 2.200; H 2.424 0.234 -1.154; H 2.722 -0.220 0.290", "its_clusters_with_outer_waters": [{"hydrogen_bonds_given_to_the_outer_waters": 6, "hydrogen_bonds_taken_from_them": 5, "ωB97M-V_charge_on_them_e": 0.15, "B3LYP-D4_bonds_to_the_centre_Å": {"carboxyl O of C₅H₁₀NO₂S": [2.114], "amine N of C₅H₁₀NO₂S": [2.137], "thioether S of C₅H₁₀NO₂S": [2.553], "H₂O": [2.102, 2.116, 2.173]}, "ωB97M-V_chemical_potential_less_that_with_no_outer_waters_kJ_per_mol": -24.8}], "the_first_cluster's_B3LYP-D4_atoms_Å": "Co 0.000 0.000 0.000; N -0.889 -1.462 -1.280; C -1.385 -0.783 -2.494; C -2.806 -0.219 -2.292; C -2.949 1.056 -1.459; S -2.325 1.024 0.254; C -3.372 -0.237 1.021; C -0.415 0.347 -2.861; O 0.236 0.878 -1.908; O -0.331 0.726 -4.053; H -1.632 -2.028 -0.866; H -0.151 -2.122 -1.536; H -1.426 -1.485 -3.339; H -3.431 -1.024 -1.874; H -3.220 0.006 -3.288; H -2.411 1.898 -1.921; H -4.010 1.342 -1.409; H -4.427 0.057 0.922; H -3.098 -0.268 2.083; H -3.210 -1.226 0.576; O -0.231 -0.979 1.845; O 0.833 1.716 0.914; O 1.979 -0.858 -0.269; H -0.263 -1.963 1.762; H 0.510 -0.806 2.477; H 1.789 1.847 0.687; H 0.743 1.796 1.898; H 2.422 -0.446 -1.051; H 2.594 -0.675 0.481; O 0.514 1.790 3.605; H 0.973 0.945 3.812; H 1.012 2.474 4.076; O 2.782 4.553 -1.115; H 2.779 5.372 -0.596; H 1.832 4.282 -1.179; O 3.361 0.507 -2.190; H 4.207 0.156 -2.506; H 2.947 0.971 -2.966; O 1.702 -3.362 3.873; H 1.293 -3.721 4.675; H 1.069 -3.569 3.145; O 1.834 -0.630 3.621; H 2.587 -0.459 3.012; H 1.847 -1.599 3.818; O 3.731 -0.055 1.707; H 4.633 -0.408 1.716; H 3.791 0.838 1.303; O 1.633 -3.572 -0.498; H 1.857 -2.611 -0.444; H 2.479 -4.040 -0.421; O 2.192 1.810 -4.283; H 1.248 1.518 -4.242; H 2.170 2.757 -4.080; O 0.035 -3.679 1.673; H 0.601 -3.760 0.860; H -0.678 -4.327 1.581; O 3.400 2.136 0.062; H 3.441 1.598 -0.763; H 3.304 3.067 -0.252; O 0.219 3.547 -1.150; H 0.277 3.166 -0.251; H 0.250 2.731 -1.694; O -1.857 -0.357 -6.068; H -1.297 0.000 -5.337; H -1.225 -0.694 -6.720"}], "run_times": ["a search by a learned potential (OrbMol-v2, with a cheap continuum), with single points by B3LYP-D4 in C-PCM water in PySCF, 3 runs (3 to 22 atoms): 18 to 286 s each on 8 vCPUs (AMD EPYC).", "relaxation of the likeliest forms by B3LYP-D4 in C-PCM water, in PySCF, 3 runs (19 to 22 atoms): 594 to 1,046 s each on 8 vCPUs (AMD EPYC, Intel Xeon).", "a search by a learned potential (OrbMol-v2, with a cheap continuum), with single points and forces by B3LYP-D4 in C-PCM water in PySCF (22 atoms): 264 s on 8 vCPUs (AMD EPYC).", "relaxation of the likeliest forms by B3LYP-D4 in C-PCM water, in PySCF (3 atoms): 17 s on 4 vCPUs (AMD EPYC).", "vibrations by B3LYP-D4 in C-PCM water, in PySCF (3 atoms): 5 s on 4 vCPUs (AMD EPYC).", "def2-TZVPD single points in PySCF, in four functionals in SMD water, and in ωB97M-V also in C-PCM and a vacuum, 9 runs (3 to 26 atoms): 11 to 1,818 s each on 4 vCPUs (AMD EPYC, Intel Xeon).", "vibrations by B3LYP-D4 in C-PCM water, in PySCF, 4 runs (16 to 26 atoms): 251 to 1,294 s each on 16 vCPUs (AMD EPYC, Intel Xeon).", "a search of outer waters by a learned potential (OrbMol-v2, with a cheap continuum), 7 runs (55 to 65 atoms): 582 to 1,822 s each on 32 vCPUs (AMD EPYC, Intel Xeon).", "relaxation with outer waters by B3LYP-D4 in C-PCM water, in PySCF, 6 runs (55 atoms): 592 to 1,806 s each on 16 vCPUs (AMD EPYC, Intel Xeon).", "vibrations with outer waters by B3LYP-D4 in C-PCM water, in PySCF, 21 runs (55 to 65 atoms): 1,474 to 4,639 s each on 32 vCPUs (AMD EPYC, Intel Xeon).", "def2-TZVPD single points in PySCF, in three functionals in SMD water, 6 runs (55 atoms): 1,135 to 1,709 s each on 16 vCPUs (AMD EPYC).", "a search by a learned potential (OrbMol-v2, with a cheap continuum), with single points by B3LYP-D4 in C-PCM water in PySCF (19 atoms): 144 s on 16 vCPUs (AMD EPYC).", "a search by a learned potential (OrbMol-v2, with a cheap continuum), with single points and forces by B3LYP-D4 in C-PCM water in PySCF (35 atoms): 1,927 s on 16 vCPUs (Intel Xeon).", "relaxation of the likeliest forms by B3LYP-D4 in C-PCM water, in PySCF (32 atoms): 3,004 s on 16 vCPUs (AMD EPYC).", "def2-TZVPD single points in PySCF, in four functionals in SMD water, and in ωB97M-V also in C-PCM and a vacuum, 3 runs (29 to 32 atoms): 1,225 to 1,338 s each on 8 vCPUs (AMD EPYC, Intel Xeon).", "vibrations by B3LYP-D4 in C-PCM water, in PySCF (29 atoms): 1,020 s on 32 vCPUs (Intel Xeon).", "relaxation with outer waters by B3LYP-D4 in C-PCM water, in PySCF (65 atoms): 1,609 s on 32 vCPUs (AMD EPYC).", "def2-TZVPD single points in PySCF, in three functionals in SMD water (65 atoms): 1,323 s on 32 vCPUs (AMD EPYC)."]}